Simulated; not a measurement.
{"formula": "CeCo2CmO6", "space_group": "P2_1", "property": "magnetic ground state among collinear orders", "method": {"name": "r²SCAN+U (U = 1 eV on Ce and 2.3 eV on Co)", "program": "dft", "known_error": "On oxides and halides with a U in our tests, it told rightly whether a magnet has a net moment or is an antiferromagnet in 158 of 184, missed measured ordered moments by 0.3 μB on average, and gave an order to 10 of 11 that really have none."}, "notes": ["The moments are spins alone, and a site's is that within a sphere whose radius is about 0.4 of its atom's shortest bond.", "A label such as Co1 counts that element's sites, in the structure's order.", "The values with spin–orbit coupling rest on a further run, with no atom moved and the spins started along c. All the others leave it out.", "The crystal's relaxation began in space group Pmc2_1 with 20 atoms in the primitive cell, and didn't keep that symmetry.", "Nearly all the compounds of Cm from which the hull is built are copies of like elements' compounds, so a missing competing phase is likelier than usual.", "The fillings of the 5f orbitals in these states weren't compared, so some of the difference between them may not be a coupling of the spins.", "In our tests on oxides, the gap in r²SCAN with a U missed measured ones by 0.5 eV on average, and was about as often too wide as too narrow.", "With spin–orbit coupling a gap in r²SCAN+U is usually too narrow, so it needn't be nearer the real one than the gap without.", "With a U, an order of the d orbitals can distort a crystal far more than it really does."], "caution": "Some of these results are doubtful; see the notes after them.", "structure": {"cell": {"a": 5.366, "b": 5.751, "c": 7.583, "beta": 90.25}, "sites": [["Ce", "2a", 0.2294, 0, 0.001], ["Co", "2a", 0.2509, 0.4262, 0.2491], ["Co", "2a", 0.2537, 0.4257, 0.7445], ["Cm", "2a", 0.2735, 0.8534, 0.4996], ["O", "2a", 0.0577, 0.7359, 0.1877], ["O", "2a", 0.0649, 0.7342, 0.8158], ["O", "2a", 0.1428, 0.4586, 0.5094], ["O", "2a", 0.365, 0.3865, 0.9914], ["O", "2a", 0.4352, 0.1207, 0.6977], ["O", "2a", 0.436, 0.1155, 0.295]], "relaxed_in": "r²SCAN+U (U = 1 eV on Ce and 2.3 eV on Co)", "starting_structure": "a guess, made by putting other elements into another crystal's structure, with its cell estimated from like compounds, by learned potentials and a fit to DFT's volumes"}, "values": {"magnetic_order": "ferrimagnetic", "kind_of_order_is_decided_in_this_method": false, "net_moment_μB_per_formula_unit": 6.0, "magnetisation_T": 0.6, "site_moments_μB": {"Co1": 2.52, "Co2": -2.89, "Cm": 6.33, "O4": -0.09, "O3": -0.16, "O1": -0.06, "O2": -0.04, "O6": -0.08, "O5": -0.07}, "with_spin_orbit": {"sizes_of_spin_moments_μB": {"Co": {"from": 2.52, "to": 2.88}, "Cm": 6.14, "O": {"from": 0.04, "to": 0.16}}, "net_spin_moment_μB_per_formula_unit": 5.83}, "without_it_on_the_same_k_points": {"sizes_of_spin_moments_μB": {"Co": {"from": 2.52, "to": 2.89}, "Cm": 6.33, "O": {"from": 0.04, "to": 0.16}}, "net_spin_moment_μB_per_formula_unit": 6.0}, "list_of_orders": [{"order": "parallel spins", "energy_meV_per_magnetic_atom": 0}, {"order": "spins opposed in none of the Cm–Co pairs at 3.10 Å, none at 3.19 Å, all at 3.40 Å, none of the Co–Co pairs at 3.77 Å, none at 3.79 Å and none at 3.91 Å", "energy_meV_per_magnetic_atom": 11.7}, {"order": "Cm opposed to Co (spins opposed in all of the Cm–Co pairs at 3.10 Å, all at 3.19 Å, all at 3.40 Å, none of the Co–Co pairs at 3.77 Å, none at 3.79 Å and none at 3.91 Å)", "energy_meV_per_magnetic_atom": 11.7}, {"order": "the ground state's order (spins opposed in half of the Cm–Co pairs at 3.10 Å, half at 3.19 Å, half at 3.40 Å, all of the Co–Co pairs at 3.77 Å, all at 3.79 Å and all at 3.91 Å)", "energy_meV_per_magnetic_atom": 12.8}]}, "ground_state": {"method": "r²SCAN+U", "program": "dft", "energy_above_hull_meV_per_atom": 67}, "notes_on_the_results": {"notes": ["By their coarse meshes of k-points, the list's energies can be several meV off.", "The magnetic order is undecided, since the lowest states are too close to rank with confidence. One of them has opposed spins and no net moment, and the values are for another. Spins are opposed in all of the Cm–Co2 pairs at 3.08 Å and in none of the Cm–Co1 pairs at 3.11 Å. The pairs that O bridges at over 140° are Co–O–Co at 3.76 to 3.95 Å (141 to 147°), all opposed.", "This is the lowest state found from 21 collinear starts. The list's distances and energies, per Co or Cm atom, are from rougher runs with fewer k-points, on the structure relaxed from parallel spins. With the two compared states relaxed and with the full k-points, this state lies 20 meV per Co or Cm atom below parallel spins. The list leaves out further states, from +16.9 up. In the list, the states at 0 and +11.7 are metals.", "This order ends lower than in the list, after a relaxation that shifts atoms by up to 0.07 Å.", "The electrons with a U may settle in several states, and this is the lowest that a search found in this cell. The orbitals with a U have less symmetry than the starting structure, and the atoms were free to follow."]}}